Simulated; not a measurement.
{"formula": "Zr3Cu2Au", "space_group": "P4mm", "property": "plasma frequency and Fermi velocity", "method": {"name": "r²SCAN", "program": "The DFT code and BoltzTraP2 26.3.1", "known_error": "In our tests on 28 metals, its plasma frequencies missed the measured ones by 13% in the median and were mostly too high, most of all in the magnets Fe and FeSn, at 1.7 and 2.6 times the measured."}, "notes": ["BoltzTraP2 interpolated the bands from 675 irreducible k-points. The sums over the Fermi surface are at 300 K, without spin–orbit coupling. The plasma frequency is Drude's, unscreened. All electrons are taken to have one mean free path λ, which isn't calculated. Correlations that make electrons heavier are left out.", "These are the figures of the magnetic order that is given, and can change much with that order.", "The remaining notes are on the crystal's structure and ground state.", "r²SCAN can give a metal moments that are too large, or that the real one lacks, and can choose the wrong order."], "caution": "The crystal's structure or ground state is in some doubt; see the notes after the results.", "structure": {"cell": {"a": 3.349, "c": 9.777}, "sites": [["Zr", "1a", 0, 0, 0], ["Zr", "1a", 0, 0, 0.3312], ["Zr", "1b", 0.5, 0.5, 0.5383], ["Cu", "1a", 0, 0, 0.6945], ["Cu", "1b", 0.5, 0.5, 0.1678], ["Au", "1b", 0.5, 0.5, 0.8356]], "relaxed_in": "r²SCAN", "starting_structure": "a calculated one from the Open Quantum Materials Database"}, "values": {"plasma_frequency_eV": 3.05, "rms_fermi_velocity_1e5_m_per_s": 3.3, "resistivity_times_mean_free_path_1e-16_ohm_m2": 18.8, "lowest_plasma_frequency_eV": 2.33, "highest_plasma_frequency_eV": 3.35, "resistivity_times_mean_free_path_along_best_axis_1e-16_ohm_m2": 15.4, "resistivity_times_mean_free_path_along_worst_axis_1e-16_ohm_m2": 33.8}, "ground_state": {"method": "r²SCAN", "program": "dft", "energy_above_hull_meV_per_atom": 71, "magnetic_order": "antiferromagnetic", "kind_of_order_is_decided_in_this_method": false}, "notes_on_the_results": {"notes": ["The plasma frequency is 3.35 eV in the ab plane and 2.33 along c, with a root mean square of 3.05. On their own k-mesh, these sums have 0.60 states per eV and atom at the Fermi level.", "The resistivity times λ is 15.4 × 10⁻¹⁶ Ω m² in the ab plane and 33.8 along c, with a harmonic mean of 18.8.", "The remaining notes are on the crystal's structure and ground state.", "The magnetic order is undecided, since the lowest states are too close to rank with confidence."]}, "run_times": {"this_property": ["r²SCAN single point with band energies, 8 runs (12 atoms, 484 k-points, spin-polarised): from 22 s (bands at 56 k-points) to 97 s (bands at 320 k-points) on 16 vCPUs (AMD EPYC), summing to 8.3 min.", "BoltzTraP2, band interpolation and Boltzmann transport, 4 runs (12 atoms): from 6 s (14 bands, 56 irreducible k-points) to 8 s (16 bands, 675 irreducible k-points) on 4 vCPUs (AMD EPYC), summing to 27 s.", "Together these used 2.2 vCPU-hours."]}}